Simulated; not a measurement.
{"formula": "Zr2NiZn6", "space_group": "P-3m1", "property": "optical response and colour of a metal", "method": {"name": "r²SCAN", "program": "dft", "known_error": "In our tests on 21 metals, its reflectance near 633 nm missed the measured one by 4 percentage points in the median, but by 19 to 28 in copper, TiN and AuAl₂, and in an earlier test by 38 in VN."}, "notes": ["The spectrum is that of independent particles, without local fields or spin–orbit coupling. The free electrons' damping isn't calculated, but taken as 0.1 eV. The transitions between bands are smeared by 0.1 eV, and their lifetimes, which would smooth peaks and dips, are left out.", "A reflectance is a flat surface's at normal incidence, and the colour is that of its mirror reflection in daylight. They and ε are means over polarisations. The film is free-standing and has that mean ε, and the sunlight is AM1.5G. The sphere is far smaller than the wavelength, and a value for a range is a mean over photon energy.", "The lowest plasmon is taken as the first energy at which ε₁ rises through zero with an ε₂ under 2, or under 5 if that zero is sharp. The strongest peak of energy loss can lie far higher. Over 8 eV ε₁ often grazes zero, so the plasmon can be many eV wide, and another zero could have counted. Its energy hasn't been tested against measurement."], "values": {"unscreened_plasma_energy_of_free_electrons_eV": 3.46, "least_unscreened_plasma_energy_over_polarisations_eV": 3.18, "polarisation_of_plasmon_and_onset": "along c", "lowest_plasmon_eV": 13.87, "interband_onset_eV": null, "reflectance_percent": {"450 nm": 55, "550 nm": 56, "633 nm": 55, "650 nm": 55}, "permittivity_at_633_nm": {"ε1": -1.1, "ε2": 18}, "interband_ε2": {"0.5 eV": 97, "0.75 eV": 70, "1 eV": 49, "1.25 eV": 28, "1.5 eV": 22, "2 eV": 18, "3 eV": 9.7, "5 eV": 9.5}, "plasmonic_quality_−ε1/ε2_at_633_nm": 0.06, "colour_CIELAB": {"L*": 79, "a*": -1, "b*": 0, "C*": 1}, "sunlight_absorbed_by_an_opaque_piece_percent": 39, "daylight_through_a_10_nm_film_percent": 23, "width_of_hyperbolic_range_eV": 0.0, "absorption_of_a_small_sphere_in_water_um2_per_um3": {"400 to 700 nm": 18, "700 to 1350 nm": 5.3}, "mean_interband_ε2_from_800_to_2500_nm": 50}, "structure": {"cell": {"a": 5.436, "c": 5.418}, "sites": [["Zr", "2d", "1/3", "2/3", 0.147], ["Ni", "1a", 0, 0, 0], ["Zn", "6i", 0.1756, 0.8244, 0.6782]], "relaxed_in": "r²SCAN", "starting_structure": "a calculated one from the Alexandria database"}, "ground_state": {"method": "r²SCAN", "program": "dft", "energy_above_hull_meV_per_atom": 58, "magnetic_order": "none"}, "notes_on_the_results": {"notes": ["The free electrons' plasma energy is 3.46 eV (3.2 across c and 4.0 along c). The plasmon is given for light polarised along c, where the crystal conducts best. That polarisation's ε₁ first rises through zero at 3.08 eV, but with an ε₂ of 9.2 that is too damped to count as a plasmon. The lowest zero that is sharp, or has little loss, is the plasmon at 13.87 eV.", "Up to 8 eV, the mean ε₂ of the transitions between bands has a local peak of 12 at 4.0 eV. For light polarised along c, the ε₂ of the transitions between bands is already over 1 at 0.3 eV, the lowest energy that is looked at, so no onset is given. A clear window, in which it stays under 1 just above the plasmon, is looked for only where the plasmon lies under 5 eV.", "At 633 nm, by axis, ε is 1.6 + 20i across c and −6.4 + 16i along c. Depending on the polarisation, it reflects 52% across c and 59% along c, a contrast of 7 points.", "Between 0.5 and 5 eV, a small sphere of it in water absorbs with its most prominent peak at 3.13 eV, where its cross-section for each volume is 35 μm² per μm³ and ε is −2.2 + 9.0i for the polarisation that absorbs most. By 5 eV that cross-section has risen further, to 53. The sphere's plasmon needs ε₁ near −3.5 and a small ε₂.", "From 4.41 eV to 5.02 eV, ε₁ is negative for one polarisation and positive for another, and that is the widest of several such stretches. But to count as hyperbolic it has to be larger in size than ε₂ in both, and no such range is 0.05 eV wide. Within that stretch it comes nearest at 4.56 eV, where ε is 0.63 + 9.4i across c and −3.6 + 9.3i along c."]}, "run_times": {"this_property": ["r²SCAN single point with independent-particle optics (9 atoms, 486 k-points, 118 bands, k·p interpolation between the k-points): 50 s on 4 vCPUs (AMD EPYC)."]}}